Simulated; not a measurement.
{"property": "hyperfine couplings of a paramagnetic defect, as ESR and ENDOR would see them", "host": "4H-SiC", "formula": "SiC", "defect": "P on a site of Si next to a vacancy of Si", "symbol": "P_Si–v_Si", "charge": 0, "spin_S": "3/2", "lies_on": "the hexagonal site of Si and the quasi-cubic site of Si", "method": "Every coupling is calculated by DFT, and not measured, in the plane-wave PAW program VASP 6.6.1 (a patched build), with the tensors as in Szász, Hornos, Marsman and Gali (Phys. Rev. B 88, 075202). Each is under its method's name: the screened hybrid HSE06; DD-PBE0, an unscreened hybrid with a share of 1/ε∞ = 0.151 of exact exchange (with ε∞ from r²SCAN in our DFT code); the meta-GGA r²SCAN; or the GGA PBEsol. With less exact exchange a trapped carrier tends to spread further. The cell has 160 sites, on r²SCAN's lattice from our DFT code, with the Γ point alone, a cutoff of 400 eV and the PAW files C, P_GW and Si_GW. The starting structure and the spin came from an earlier search over sites, shapes and spins, in r²SCAN and HSE06 in our DFT code. HSE06 relaxed it at that spin, aiming at forces under 0.05 eV/Å. Each method was then made self-consistent at that one structure and spin, from HSE06's orbitals. To show the one k-point's error, which is probably smaller in the hybrids, PBEsol was also run on a 2×2×2 Monkhorst–Pack mesh. The contact term includes VASP's perturbative term for the core's polarisation at C, which VASP finds with a GGA's potential in every method. It leaves out the frozen core's polarisation at P and Si. The calculation is scalar-relativistic, with no spin–orbit coupling, and so has no g shift and no orbital term. It has no vibrations either. Nuclear spins, moments and abundances are from EasySpin's table, after Stone (IAEA INDC(NDS)-0658 and 0650).", "lab_check": "For nuclei other than transition-metal guests' own, the method passed its check against 73 measured couplings of 45 centres: HSE06's median error in a coupling's size was 7%, with 65 within 30%. DD-PBE0's was 7%, r²SCAN's 10% and PBEsol's 19%. HSE06's median error in 16 measured quadrupole couplings' sizes was 8%, and 58 of 71 centres had the point group of their source's model. Signs weren't checked, and many of the measured values were read from abstracts or from others' tables. Another 8 measured centres have no finished calculation.", "known_error": "In tests in HSE06 on a few centres, the largest coupling of the atom with the most spin changed by up to 7% in a cell twice as large (5 centres, in SiC, AlN, Si₃N₄ and HfO₂), by up to 3% with a higher cutoff and finer grids (9 centres), and by under 1% when relaxed further (10). In the first two of those tests, weaker couplings changed by up to 11% and 6%. All of those were at the Γ point. For five more centres in smaller cells of InGaZnO₄, In₂O₃ and ZnO, three of them at a mean-value point, the higher cutoff and finer grids changed none by over 4%. In narrower gaps the spin reaches further, and the errors are larger: for Se⁺ in Si, in PBEsol, 512 sites on a mesh changed the nearest Si's coupling by about 20%, and a weaker one by over a factor of two. Each PAW file was tested on a few small radicals or free ions, against all-electron X2C in PySCF in the same functional, with the coupling's operator by our own code. Each isotope below has VASP's error in a for the worst test with s-like spin, and for the worst with pure p or d spin, whose a comes from polarisation alone, where there was such a test. Those errors are percentages of the all-electron HSE06 value, and a positive one lies on the side away from zero. With p or d spin, much of r²SCAN's and PBEsol's difference from HSE06 in a is this error in the core's treatment, so b and the atoms' spins compare the functionals more fairly. The field gradients weren't tested in that way. Quadrupole couplings of B, Zn, Ga, Ge and In may be somewhat off. Searching 61 defects again, with three times the random moves, found a lower state at 7 of their 183 stable charges (4%).", "definitions": "Couplings are for H = S·A·I, with the state's whole spin S, and include the sign of the isotope's magnetic moment. The isotropic part a is the contact term. The axial part b is half of the dipolar principal value of largest size, so an axial tensor has a + 2b along its axis and a − b across it. At g = 2, 28.0 MHz splits a line by 1 mT. Vzz is the electric field gradient's principal value of largest size, and η is |Vxx − Vyy|/|Vzz|. In the methods other than HSE06, b and Vzz are from the principal values whose axes lie nearest to HSE06's. An atom's spin is the net spin, in electrons, of all the space that is nearer to it than to any other atom, so a vacancy's is shared among its neighbours. The parts by angular momentum are those within its PAW sphere, which misses much of a diffuse orbital and can take in some of a neighbour's. Places are in Å from the defect's middle. They and the axes are in the Cartesian frame of the primitive cell below. A small v is a vacancy.", "notes": ["Another state, with Sz = 1/2, was relaxed too, and in HSE06 lies 0.07 eV above this one. That one has opposed spins, and so is a mixture of spin states, whose own energies usually lie further apart."], "structure_in_HSE06": {"in_words": "One P lies on a 4-fold site of Si, with 4 C at 1.75 to 1.84 Å. A 4-fold site of Si is empty, 3.06 Å from the P.", "atoms_as_element_x_y_z_spin": ["P -0.77 0.44 -1.25 0.01", "C -0.86 0.50 0.50 0.39", "C -0.77 -1.26 -1.88 0.00", "C 0.71 1.30 -1.88 0.00", "C -2.26 1.31 -1.90 0.02", "C 0.77 -2.38 0.57 0.65", "C 2.45 0.53 0.56 0.65", "C 0.77 -0.45 3.33 0.69"]}, "spin_on_all_atoms_by_element": {"HSE06": {"C": 2.86, "P": 0.01, "Si": 0.14}, "DD-PBE0": {"C": 2.83, "P": 0.01, "Si": 0.16}, "r²SCAN": {"C": 2.88, "P": 0.01, "Si": 0.11}, "PBEsol": {"C": 2.76, "P": 0.02, "Si": 0.22}, "PBEsol on the mesh": {"C": 2.76, "P": 0.02, "Si": 0.23}}, "isotopes": {"³¹P": {"I": "1/2", "γ/2π_MHz/T": 17.251, "natural_abundance_percent": 100.0, "tests_on_radicals": {"with s-like spin": {"all_electron_a_in_HSE06_MHz": 1159, "VASP's_error_percent": {"HSE06": 2, "r²SCAN": -4, "PBEsol": 3}}, "with pure p spin": {"all_electron_a_in_HSE06_MHz": 131, "VASP's_error_percent": {"HSE06": 14, "r²SCAN": -21, "PBEsol": 31}}, "VASP's_error_in_b_in_HSE06_percent": -1}}, "¹³C": {"I": "1/2", "γ/2π_MHz/T": 10.708, "natural_abundance_percent": 1.07, "tests_on_radicals": {"with s-like spin": {"all_electron_a_in_HSE06_MHz": 288, "VASP's_error_percent": {"HSE06": 1, "r²SCAN": 9, "PBEsol": 5}}, "with pure p spin": {"all_electron_a_in_HSE06_MHz": 83.2, "VASP's_error_percent": {"HSE06": 5, "r²SCAN": 40, "PBEsol": 19}}, "VASP's_error_in_b_in_HSE06_percent": 3}}, "²⁹Si": {"I": "1/2", "γ/2π_MHz/T": -8.465, "natural_abundance_percent": 4.6832, "tests_on_radicals": {"with s-like spin": {"all_electron_a_in_HSE06_MHz": -416, "VASP's_error_percent": {"HSE06": 1, "r²SCAN": -5, "PBEsol": 2}}, "with pure p spin": {"all_electron_a_in_HSE06_MHz": -145, "VASP's_error_percent": {"HSE06": 3, "r²SCAN": -15, "PBEsol": 8}}, "VASP's_error_in_b_in_HSE06_percent": -1}}}, "about_the_shells": "No symmetry was imposed on the runs. The approximate point group has those of the crystal's operations that keep the nearby atoms within 0.07 Å (0.2 Å in a flexible network, if its bonds match), and the main spins and their couplings within 15%, in HSE06 or on a mesh if one was run. Spins and tensors are averaged over it, since the supercell and its k-point often have less symmetry than the defect. Where they split like nuclei by more than that, the group found is too low. A shell is the nuclei of one element that lie about as far from the defect's middle and whose principal values match within about 5% of the largest, by symmetry or by chance. Its values are their mean, and its place, neighbours and axis are those of one of them. Only the defect's own atoms, those with the most spin and the most strongly coupled are given, and none that lies nearly as close to the defect's image in the next cell. The values are for one frozen structure, whose spin can be gathered on fewer atoms than ESR finds. A real centre that hops or tunnels between like distortions shows their average, and one on another of the host's sites may differ.", "approximate_point_group": "Cs", "shells": [{"nucleus": "³¹P", "count": 1, "role": "the defect's own", "place_Å": "-0.77 0.44 -1.25", "from_the_nearest_atom_with_the_most_spin_Å": 4.91, "neighbours": "4 C at 1.75 to 1.84 Å", "spin_on_each_atom": {"HSE06": 0.008, "DD-PBE0": 0.011, "r²SCAN": 0.008, "PBEsol": 0.016, "PBEsol on the mesh": 0.016}, "spin_in_its_sphere_in_HSE06": {"s": -0.002, "p": -0.007, "d": 0.013}, "isotropic_a_MHz": {"HSE06": -14.4, "DD-PBE0": -13.1, "r²SCAN": -13.2, "PBEsol": -10.9, "PBEsol on the mesh": -10.9}, "axial_b_MHz": {"HSE06": -0.39, "DD-PBE0": -0.33, "r²SCAN": -0.31, "PBEsol": -0.19, "PBEsol on the mesh": -0.19}, "principal_values_in_HSE06_MHz": [-15.2, -14.1, -13.9], "axis_of_b_in_HSE06": "0.73 -0.42 0.54"}, {"nucleus": "¹³C", "count": 2, "place_Å": "2.45 0.53 0.56", "from_the_nearest_atom_with_the_most_spin_Å": 3.38, "neighbours": "3 Si at 1.84 Å", "spin_on_each_atom": {"HSE06": 0.655, "DD-PBE0": 0.632, "r²SCAN": 0.65, "PBEsol": 0.579, "PBEsol on the mesh": 0.584}, "spin_in_its_sphere_in_HSE06": {"s": 0.029, "p": 0.324}, "isotropic_a_MHz": {"HSE06": 43.4, "DD-PBE0": 40.0, "r²SCAN": 57.5, "PBEsol": 34.5, "PBEsol on the mesh": 35.2}, "core's_part_of_a_in_HSE06_MHz": -21.6, "axial_b_MHz": {"HSE06": 18.9, "DD-PBE0": 18.4, "r²SCAN": 19.3, "PBEsol": 16.5, "PBEsol on the mesh": 16.6}, "principal_values_in_HSE06_MHz": [81.1, 24.5, 24.5], "axis_of_b_in_HSE06": "0.83 0.46 -0.31"}, {"nucleus": "¹³C", "count": 1, "role": "the one with the most spin in HSE06", "place_Å": "0.77 -0.45 3.33", "neighbours": "3 Si at 1.83 to 1.84 Å", "spin_on_each_atom": {"HSE06": 0.693, "DD-PBE0": 0.671, "r²SCAN": 0.688, "PBEsol": 0.614, "PBEsol on the mesh": 0.61}, "spin_in_its_sphere_in_HSE06": {"s": 0.029, "p": 0.339}, "isotropic_a_MHz": {"HSE06": 41.1, "DD-PBE0": 38.1, "r²SCAN": 56.4, "PBEsol": 33.0, "PBEsol on the mesh": 34.3}, "core's_part_of_a_in_HSE06_MHz": -22.6, "axial_b_MHz": {"HSE06": 19.7, "DD-PBE0": 19.2, "r²SCAN": 20.1, "PBEsol": 17.2, "PBEsol on the mesh": 17.1}, "principal_values_in_HSE06_MHz": [80.5, 21.5, 21.4], "axis_of_b_in_HSE06": "0.01 0.00 1.00"}, {"nucleus": "¹³C", "count": 1, "place_Å": "-0.86 0.50 0.50", "from_the_nearest_atom_with_the_most_spin_Å": 3.4, "neighbours": "1 P at 1.75 Å and 2 Si at 1.86 Å", "spin_on_each_atom": {"HSE06": 0.392, "DD-PBE0": 0.399, "r²SCAN": 0.394, "PBEsol": 0.405, "PBEsol on the mesh": 0.405}, "spin_in_its_sphere_in_HSE06": {"s": 0.024, "p": 0.206}, "isotropic_a_MHz": {"HSE06": 42.2, "DD-PBE0": 39.6, "r²SCAN": 48.4, "PBEsol": 35.4, "PBEsol on the mesh": 37.4}, "core's_part_of_a_in_HSE06_MHz": -13.6, "axial_b_MHz": {"HSE06": 11.9, "DD-PBE0": 12.1, "r²SCAN": 12.3, "PBEsol": 11.8, "PBEsol on the mesh": 11.8}, "principal_values_in_HSE06_MHz": [66.0, 30.5, 30.0], "axis_of_b_in_HSE06": "0.83 -0.48 0.27"}, {"nucleus": "²⁹Si", "count": 2, "place_Å": "2.32 0.45 3.76", "from_the_nearest_atom_with_the_most_spin_Å": 1.84, "neighbours": "4 C at 1.84 to 1.91 Å", "spin_on_each_atom": {"HSE06": 0.011, "DD-PBE0": 0.012, "r²SCAN": 0.008, "PBEsol": 0.015, "PBEsol on the mesh": 0.015}, "spin_in_its_sphere_in_HSE06": {"s": -0.003, "p": -0.007, "d": 0.011}, "isotropic_a_MHz": {"HSE06": 10.2, "DD-PBE0": 9.26, "r²SCAN": 10.1, "PBEsol": 7.65, "PBEsol on the mesh": 7.5}, "axial_b_MHz": {"HSE06": -0.25, "DD-PBE0": -0.25, "r²SCAN": -0.2, "PBEsol": -0.23, "PBEsol on the mesh": -0.24}, "principal_values_in_HSE06_MHz": [10.6, 10.3, 9.66], "axis_of_b_in_HSE06": "0.83 0.45 -0.33"}, {"nucleus": "²⁹Si", "count": 1, "place_Å": "-0.77 0.45 3.76", "from_the_nearest_atom_with_the_most_spin_Å": 1.83, "neighbours": "4 C at 1.83 to 1.91 Å", "spin_on_each_atom": {"HSE06": 0.01, "DD-PBE0": 0.011, "r²SCAN": 0.007, "PBEsol": 0.015, "PBEsol on the mesh": 0.015}, "spin_in_its_sphere_in_HSE06": {"s": -0.003, "p": -0.007, "d": 0.011}, "isotropic_a_MHz": {"HSE06": 10.1, "DD-PBE0": 9.21, "r²SCAN": 10.2, "PBEsol": 7.52, "PBEsol on the mesh": 7.51}, "axial_b_MHz": {"HSE06": -0.2, "DD-PBE0": -0.21, "r²SCAN": -0.17, "PBEsol": -0.2, "PBEsol on the mesh": -0.23}, "principal_values_in_HSE06_MHz": [10.5, 10.1, 9.73]}, {"nucleus": "²⁹Si", "count": 2, "place_Å": "3.85 -0.45 1.26", "from_the_nearest_atom_with_the_most_spin_Å": 3.71, "neighbours": "4 C at 1.84 to 1.90 Å", "spin_on_each_atom": {"HSE06": 0.01, "DD-PBE0": 0.011, "r²SCAN": 0.006, "PBEsol": 0.014, "PBEsol on the mesh": 0.016}, "spin_in_its_sphere_in_HSE06": {"s": -0.003, "p": -0.006, "d": 0.011}, "isotropic_a_MHz": {"HSE06": 9.79, "DD-PBE0": 8.86, "r²SCAN": 9.61, "PBEsol": 7.15, "PBEsol on the mesh": 6.32}, "axial_b_MHz": {"HSE06": -0.23, "DD-PBE0": -0.24, "r²SCAN": -0.19, "PBEsol": -0.22, "PBEsol on the mesh": -0.21}, "principal_values_in_HSE06_MHz": [10.2, 9.87, 9.33], "axis_of_b_in_HSE06": "-0.62 0.68 -0.38"}, {"nucleus": "²⁹Si", "count": 2, "place_Å": "0.78 -2.21 -1.26", "from_the_nearest_atom_with_the_most_spin_Å": 4.92, "neighbours": "4 C at 1.83 to 1.92 Å", "spin_on_each_atom": {"HSE06": 0.007, "DD-PBE0": 0.009, "r²SCAN": 0.005, "PBEsol": 0.013, "PBEsol on the mesh": 0.013}, "spin_in_its_sphere_in_HSE06": {"s": -0.003, "p": -0.007, "d": 0.01}, "isotropic_a_MHz": {"HSE06": 9.46, "DD-PBE0": 8.47, "r²SCAN": 9.34, "PBEsol": 6.75, "PBEsol on the mesh": 7.04}, "axial_b_MHz": {"HSE06": 0.17, "DD-PBE0": 0.14, "r²SCAN": 0.15, "PBEsol": 0.05, "PBEsol on the mesh": 0.06}, "principal_values_in_HSE06_MHz": [9.79, 9.43, 9.15]}], "zero_field_splitting": {"about": "It's for H = D(Sz² − S(S+1)/3) + E(Sx² − Sy²), and has only the electrons' magnetic dipole interaction, in one spin-polarised determinant. That leaves out spin–orbit coupling, which matters beside heavier atoms, or where two spins share one atom or a diatomic. It isn't corrected for spin contamination, which can change it by tens of per cent. A D or an E under about 150 MHz can be wholly the supercell's, and where E is near D/3, D's sign means little. Unless symmetry makes it zero, a small E beside a large D is rough, and is given only as a bound. It missed its check against 8 measured centres in diamond, SiC and h-BN: HSE06's median error in D's size was 42%, with 6 too large, and PBEsol's was 23%.", "D_MHz": {"HSE06": 555, "DD-PBE0": 476, "r²SCAN": 582, "PBEsol": 342}, "size_of_E_MHz": {"HSE06": 11, "DD-PBE0": 9, "r²SCAN": 9, "PBEsol": 1}, "axis_in_HSE06": "0.82 -0.48 0.31"}, "agreement_between_methods": {"about": "Each is against HSE06. The overlap is 1 − Σ|s − s′|/Σ(|s| + |s′|) over all atoms, and is 1 where their spins are the same. The counts and the mean are over the shells above that have a principal value of 5 MHz or more in HSE06, and the mean is of the changes' sizes, in the principal value whose axis lies nearest to that of HSE06's largest.", "DD-PBE0": {"overlap_of_the_atoms'_spins": 0.98, "shells_with_the_same_sign_of_a": "8 of 8", "same_strongest_shell": true, "mean_change_in_the_largest_principal_value_percent": 8}, "r²SCAN": {"overlap_of_the_atoms'_spins": 0.98, "shells_with_the_same_sign_of_a": "8 of 8", "same_strongest_shell": false, "mean_change_in_the_largest_principal_value_percent": 8}, "PBEsol": {"overlap_of_the_atoms'_spins": 0.92, "shells_with_the_same_sign_of_a": "8 of 8", "same_strongest_shell": false, "mean_change_in_the_largest_principal_value_percent": 23}}, "host_crystal": {"space_group": "P6_3mc", "primitive_cell_Å": ["3.0779 0.0000 0.0000", "-1.5390 2.6655 0.0000", "0.0000 0.0000 10.0772"], "supercell_matrix": [[0, 4, 0], [2, -1, -1], [-5, -2, 0]], "nearest_image_Å": 12.3}, "run_times": ["a rough start in PBEsol or PBEsol+U, an HSE06 relaxation, and the couplings in HSE06 and then in the three other methods, and in PBEsol on a mesh, in VASP (159 atoms): 2,807 s on 16 vCPUs (Intel Xeon).", "a rough start in PBEsol or PBEsol+U and an HSE06 relaxation of the other state, in VASP (159 atoms): 1,670 s on 16 vCPUs (AMD EPYC)."]}